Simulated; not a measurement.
{"material": "La₀.₅Bi₀.₅Al₀.₅Sc₀.₅O₃/SrTiO₃ on La₀.₅Bi₀.₅Al₀.₅Sc₀.₅O₃(001)", "family": "junctions of perovskite oxides", "design": {"substrate": "La0.5Bi0.5Al0.5Sc0.5O3", "face": "001", "first": "La0.5Bi0.5Al0.5Sc0.5O3", "second": "SrTiO3"}, "junction": "La₀.₅Bi₀.₅Al₀.₅Sc₀.₅O₃/SrTiO₃ on La₀.₅Bi₀.₅Al₀.₅Sc₀.₅O₃(001)", "structure": "perovskite", "substrate": "La₀.₅Bi₀.₅Al₀.₅Sc₀.₅O₃", "face": "(001)", "method": {"program": "dft", "version": "0.2.0 for most permittivities and relaxations of superlattices", "settings": "PAW at 520 eV. Each layer is relaxed in r²SCAN as a strained bulk crystal. Its band edges are those of a dielectric-dependent hybrid, which is PBE0 with its share of exact exchange set once to the inverse of the layer's electronic permittivity in r²SCAN. r²SCAN adds the shifts from a finer k-mesh and from spin–orbit coupling. The potentials at the atoms of an r²SCAN superlattice line up the two layers, whose middles are held while the interfaces relax, and the barriers are the mean of its two interfaces'."}, "check_against_measurements": {"summary": "The barrier for holes was compared with five measured junctions (Schafranek et al., 2011; Treske et al., 2015; Baniecki et al., 2017; Kim et al., 2019; Hoffmann et al., 2026), which are too few for a verdict. Two of the five are photoemission values that their authors think 0.3 and 0.4 eV too small, and two more junctions were left out since laboratories disagree. Its mean error was 0.58 eV in a value, more than the measured values' mean size of 0.34 eV, and 0.43 eV in a change between two junctions, which beats predicting no change (0.73 eV) only through one of the five. Two barriers calculated as 1.1 eV were measured as 0.16 and 0.30 eV, and one calculated as −0.54 eV as 0.15 eV. HSE06, which hadn't been chosen beforehand, did better on the same five, with 0.37 eV in a value and 0.16 eV in a change. The barrier for electrons did worse than predicting no change, with a mean error of 1.2 eV on six junctions, whose values were derived from valence offsets and gaps, or from tunnelling fits that their authors call underestimates (Kim et al., 2017 and 2019; Cho et al., 2021). Alloys and the gaps are unchecked.", "properties": {"barrier for holes": {"bar": "missed, with too few cases, an error in a change of 0.43 eV, against a bar of 0.35 and 0.73 for predicting no change, and an error in a value of 0.58 eV, against a bar of 0.17", "least_change_taken_as_resolved": "0.75 eV"}}, "failed": {"barrier for electrons": "an error in a change of 0.83 eV, against a bar of 0.13 and 0.27 for predicting no change"}}, "warnings": "An alloy is one small ordered cell, the interfaces are undoped, and the atoms don't vibrate. Whether a layer could be grown, or would relax its strain, separate or take another structure, is untested. Each bulk layer keeps a centre of inversion, so a ferroelectric is calculated unpolarised. The superlattice's free planes can polarise. In five junctions with a titanate, barring their moves in the plane changed the r²SCAN line-up by up to 0.05 eV. Relaxed in the DFT code's r²SCAN, eleven alloys' lattice constants lay from 0.1% below to 0.8% above the interpolated ones, so an alloy's strains can be out by that much. Two B cations in equal amounts are in rock-salt order, whose gap may be far from a random alloy's. The layers share an AO plane at one interface and a BO₂ plane at the other, and the barriers are the mean of the two. Those planes leave no charge even where the cations' valences differ, so any electron gas is left out.", "definitions": "The barrier for electrons is the second layer's conduction edge less the first's, and that for holes is the first's valence edge less the second's. Of the four methods, the last is the result, and the only one that the check against measurements speaks of. The substrate only sets the lattice in the plane. Strain is positive under tension, against a lattice that in an alloy is interpolated linearly between calculated ones.", "barriers_from_the_first_layer_into_the_second_eV": {"r²SCAN": {"electrons": -1.574, "holes": 0.38}, "HSE06": {"electrons": -1.366, "holes": 0.575}, "dielectric-dependent hybrid": {"electrons": -1.439, "holes": 0.467}, "that hybrid with spin–orbit coupling": {"electrons": -0.737, "holes": 0.468}}, "calculated_alignment": "staggered (type II)", "layers": [{"material": "La₀.₅Bi₀.₅Al₀.₅Sc₀.₅O₃", "is_an_ordered_model_of_an_alloy": true, "strains_along_the_cell_vectors_in_the_plane_percent": [0.0, 0.0], "principal_strains_in_the_plane_percent": [0.0, 0.0], "strain_along_the_growth_percent": 0.28, "mean_bonds_A": {"Al–O": 1.926, "Sc–O": 2.093}, "mean_B_O_B_angles_degrees": {"in the plane": 154.2, "across the plane": 154.2}, "electronic_permittivity_r2scan": 5.31, "share_of_exact_exchange": 0.188, "orbitals_of_the_edges_r2scan": {"valence": {"O 2p": 0.812, "La 4f": 0.006, "Bi 6s": 0.168}, "conduction": {"O 2s": 0.06, "O 2p": 0.132, "Al 3s": 0.005, "Al 3p": 0.008, "Sc 3d": 0.069, "La 5d": 0.061, "La 4f": 0.025, "Bi 6p": 0.634}}, "gap_eV": {"r²SCAN": 3.496, "HSE06": 4.169, "dielectric-dependent hybrid": 4.425, "that hybrid with spin–orbit coupling": 3.711}, "structure_before_relaxing_A": {"symbols": ["O", "O", "O", "O", "O", "O", "O", "O", "O", "O", "O", "O", "Al", "Sc", "Sc", "Al", "La", "Bi", "La", "Bi"], "cell": [[5.536, 0.0, 0.0], [0.0, 5.536, 0.0], [0.0, 0.0, 7.829]], "positions": [[1.2456, 1.5224, -0.195727], [4.0136, 1.2456, 0.195727], [1.5224, 4.2904, -0.195727], [4.2904, 4.0136, 0.195727], [0.276797, 0.0, 1.95725], [2.491203, 2.768, 1.95725], [1.2456, 1.5224, 4.110227], [4.0136, 1.2456, 3.718773], [1.5224, 4.2904, 4.110227], [4.2904, 4.0136, 3.718773], [-0.276797, 0.0, 5.87175], [3.044797, 2.768, 5.87175], [0.0, 0.0, 0.0], [2.768, 2.768, 0.0], [0.0, 0.0, 3.9145], [2.768, 2.768, 3.9145], [2.768, 0.0, 1.95725], [0.0, 2.768, 1.95725], [2.768, 0.0, 5.87175], [0.0, 2.768, 5.87175]]}, "structure_after_relaxing_A": {"symbols": ["O", "O", "O", "O", "O", "O", "O", "O", "O", "O", "O", "O", "Al", "Sc", "Sc", "Al", "La", "Bi", "La", "Bi"], "cell": [[5.536, 0.0, 0.0], [0.0, 5.536, 0.0], [0.015039, -0.001395, 7.850606]], "positions": [[1.101248, 1.560033, 7.506598], [3.980224, 1.093525, 0.264314], [1.570814, 4.44108, 7.586292], [4.449791, 3.974572, 0.344009], [0.397471, 0.155307, 1.874515], [2.301021, 2.807094, 2.045428], [1.260139, 1.642248, 4.296377], [3.8682, 1.21477, 3.650998], [1.682838, 4.319835, 4.199608], [4.2909, 3.892357, 3.554229], [5.153568, -0.156701, 5.976092], [3.250018, 2.727512, 5.805178], [0.0, -0.0, -0.0], [2.768, 2.768, -0.0], [0.007519, -0.000697, 3.925303], [2.775519, 2.767303, 3.925303], [2.812413, -0.170317, 1.97308], [-0.016273, 2.558127, 1.944043], [2.738625, 0.168923, 5.877526], [0.031311, 2.976478, 5.906564]]}}, {"material": "SrTiO₃", "is_an_ordered_model_of_an_alloy": false, "strains_along_the_cell_vectors_in_the_plane_percent": [0.22, 0.22], "principal_strains_in_the_plane_percent": [0.22, 0.22], "strain_along_the_growth_percent": -0.2, "mean_bonds_A": {"Ti–O": 1.957}, "mean_B_O_B_angles_degrees": {"in the plane": 174.8, "across the plane": 172.6}, "electronic_permittivity_r2scan": 5.65, "share_of_exact_exchange": 0.177, "orbitals_of_the_edges_r2scan": {"valence": {"O 2p": 0.995, "Ti 3d": 0.005}, "conduction": {"O 2p": 0.006, "Ti 3d": 0.994}}, "gap_eV": {"r²SCAN": 2.302, "HSE06": 3.378, "dielectric-dependent hybrid": 3.453, "that hybrid with spin–orbit coupling": 3.442}, "structure_before_relaxing_A": {"symbols": ["O", "O", "O", "O", "O", "O", "O", "O", "O", "O", "O", "O", "Ti", "Ti", "Ti", "Ti", "Sr", "Sr", "Sr", "Sr"], "cell": [[5.536, 0.0, 0.0], [0.0, 5.536, 0.0], [0.0, 0.0, 7.801835]], "positions": [[1.2456, 1.5224, -0.195049], [4.0136, 1.2456, 0.195049], [1.5224, 4.2904, -0.195049], [4.2904, 4.0136, 0.195049], [0.276796, 0.0, 1.950459], [2.491204, 2.768, 1.950459], [1.2456, 1.5224, 4.095967], [4.0136, 1.2456, 3.705869], [1.5224, 4.2904, 4.095967], [4.2904, 4.0136, 3.705869], [-0.276796, 0.0, 5.851377], [3.044796, 2.768, 5.851377], [0.0, 0.0, 0.0], [2.768, 2.768, 0.0], [0.0, 0.0, 3.900918], [2.768, 2.768, 3.900918], [2.768, 0.0, 1.950459], [0.0, 2.768, 1.950459], [2.768, 0.0, 5.851377], [0.0, 2.768, 5.851377]]}, "structure_after_relaxing_A": {"symbols": ["O", "O", "O", "O", "O", "O", "O", "O", "O", "O", "O", "O", "Ti", "Ti", "Ti", "Ti", "Sr", "Sr", "Sr", "Sr"], "cell": [[5.536, 0.0, 0.0], [0.0, 5.536, 0.0], [0.0, 0.0, 7.796139]], "positions": [[1.383075, 1.384959, 7.707034], [4.151075, 1.383041, 0.089105], [1.384925, 4.152959, 7.707034], [4.152925, 4.151041, 0.089105], [0.125975, 0.000307, 1.949035], [2.642025, 2.768307, 1.949035], [1.383075, 1.384959, 3.987175], [4.151075, 1.383041, 3.808964], [1.384925, 4.152959, 3.987175], [4.152925, 4.151041, 3.808964], [5.410025, -0.000307, 5.847105], [2.893975, 2.767693, 5.847105], [0.0, -0.0, 0.0], [2.768, 2.768, 0.0], [0.0, -0.0, 3.89807], [2.768, 2.768, 3.89807], [2.76996, -0.000267, 1.949035], [-0.00196, 2.767733, 1.949035], [2.76604, 0.000267, 5.847105], [0.00196, 2.768267, 5.847105]]}}], "superlattice": {"thicknesses_A": {"La₀.₅Bi₀.₅Al₀.₅Sc₀.₅O₃": 21.6, "SrTiO₃": 25.3}, "atoms_held": [1, 3, 6, 8, 11, 14, 17, 20, 23, 26, 29, 31, 34, 36, 39, 42, 45, 48, 51, 53, 56, 59, 63, 66, 70, 73, 76, 79, 82, 85, 89, 92, 95, 98, 102, 105, 108, 111, 115, 118], "structure_before_relaxing_A": {"symbols": ["O", "O", "O", "O", "O", "O", "O", "O", "O", "O", "O", "O", "O", "O", "O", "O", "O", "O", "O", "O", "O", "O", "O", "O", "O", "O", "O", "O", "O", "O", "O", "O", "O", "Al", "Al", "Al", "Sc", "Sc", "Sc", "Sc", "Sc", "Al", "Al", "Al", "La", "La", "La", "Bi", "Bi", "Bi", "La", "La", "Bi", "Bi", "Bi", "O", "O", "O", "O", "O", "O", "O", "O", "O", "O", "O", "O", "O", "O", "O", "O", "O", "O", "O", "O", "O", "O", "O", "O", "O", "O", "O", "O", "O", "O", "O", "O", "O", "O", "O", "O", "O", "O", "O", "Ti", "Ti", "Ti", "Ti", "Ti", "Ti", "Ti", "Ti", "Ti", "Ti", "Ti", "Ti", "Ti", "Sr", "Sr", "Sr", "Sr", "Sr", "Sr", "Sr", "Sr", "Sr", "Sr", "Sr", "Sr", "Sr"], "cell": [[5.536, 0.0, 0.0], [0.0, 5.536, 0.0], [0.041357, -0.003836, 46.926618]], "positions": [[1.127566, 1.557592, 46.58261], [1.101248, 1.560033, 7.506598], [1.116287, 1.558638, 15.357204], [3.995263, 1.09213, 8.11492], [4.010302, 1.090735, 15.965526], [1.597132, 4.438639, 46.662304], [1.570814, 4.44108, 7.586292], [1.585853, 4.439685, 15.436898], [4.46483, 3.973177, 8.194615], [4.479869, 3.971782, 16.045221], [0.397471, 0.155307, 1.874515], [0.41251, 0.153912, 9.725121], [0.427549, 0.152517, 17.575727], [2.301021, 2.807094, 2.045428], [2.31606, 2.805699, 9.896034], [2.331099, 2.804304, 17.74664], [1.260139, 1.642248, 4.296377], [1.275178, 1.640853, 12.146983], [1.290217, 1.639458, 19.997589], [3.8682, 1.21477, 3.650998], [3.883239, 1.213375, 11.501604], [3.898278, 1.21198, 19.35221], [1.682838, 4.319835, 4.199608], [1.697877, 4.31844, 12.050214], [1.712916, 4.317045, 19.90082], [4.2909, 3.892357, 3.554229], [4.305939, 3.890962, 11.404835], [4.320978, 3.889567, 19.255441], [5.153568, 5.379299, 5.976092], [5.168607, 5.377904, 13.826698], [3.250018, 2.727512, 5.805178], [3.265057, 2.726117, 13.655784], [3.280096, 2.724722, 21.50639], [0.0, -0.0, -0.0], [0.015039, 5.534605, 7.850606], [0.030078, 5.53321, 15.701212], [2.783039, 2.766605, 7.850606], [2.798078, 2.76521, 15.701212], [0.007519, 5.535303, 3.925303], [0.022558, 5.533908, 11.775909], [0.037597, 5.532513, 19.626515], [2.775519, 2.767303, 3.925303], [2.790558, 2.765908, 11.775909], [2.805597, 2.764513, 19.626515], [2.812413, 5.365683, 1.97308], [2.827452, 5.364288, 9.823686], [2.842491, 5.362893, 17.674292], [5.519727, 2.558127, 1.944043], [5.534766, 2.556732, 9.794649], [5.549805, 2.555337, 17.645255], [2.738625, 0.168923, 5.877526], [2.753664, 0.167528, 13.728132], [0.031311, 2.976478, 5.906564], [0.04635, 2.975083, 13.75717], [0.061389, 2.973688, 21.607776], [1.424432, 1.381123, 23.449096], [1.424432, 1.381123, 31.245235], [1.424432, 1.381123, 39.041374], [4.192432, 1.379205, 23.627306], [4.192432, 1.379205, 31.423445], [4.192432, 1.379205, 39.219584], [4.151075, 1.383041, 0.089105], [1.426282, 4.149123, 23.449096], [1.426282, 4.149123, 31.245235], [1.426282, 4.149123, 39.041374], [4.194282, 4.147205, 23.627306], [4.194282, 4.147205, 31.423445], [4.194282, 4.147205, 39.219584], [4.152925, 4.151041, 0.089105], [0.167332, 5.532471, 25.487236], [0.167332, 5.532471, 33.283375], [0.167332, 5.532471, 41.079514], [2.683382, 2.764471, 25.487236], [2.683382, 2.764471, 33.283375], [2.683382, 2.764471, 41.079514], [1.424432, 1.381123, 27.525376], [1.424432, 1.381123, 35.321515], [1.424432, 1.381123, 43.117654], [4.192432, 1.379205, 27.347165], [4.192432, 1.379205, 35.143304], [4.192432, 1.379205, 42.939443], [1.426282, 4.149123, 27.525376], [1.426282, 4.149123, 35.321515], [1.426282, 4.149123, 43.117654], [4.194282, 4.147205, 27.347165], [4.194282, 4.147205, 35.143304], [4.194282, 4.147205, 42.939443], [5.451382, 5.531857, 21.589167], [5.451382, 5.531857, 29.385306], [5.451382, 5.531857, 37.181445], [5.451382, 5.531857, 44.977584], [2.935332, 2.763857, 29.385306], [2.935332, 2.763857, 37.181445], [2.935332, 2.763857, 44.977584], [0.041357, 5.532164, 23.538201], [0.041357, 5.532164, 31.33434], [0.041357, 5.532164, 39.130479], [2.809357, 2.764164, 23.538201], [2.809357, 2.764164, 31.33434], [2.809357, 2.764164, 39.130479], [2.768, 2.768, -0.0], [0.041357, 5.532164, 27.436271], [0.041357, 5.532164, 35.23241], [0.041357, 5.532164, 43.028549], [2.809357, 2.764164, 27.436271], [2.809357, 2.764164, 35.23241], [2.809357, 2.764164, 43.028549], [2.811317, 5.531897, 25.487236], [2.811317, 5.531897, 33.283375], [2.811317, 5.531897, 41.079514], [0.039397, 2.763897, 25.487236], [0.039397, 2.763897, 33.283375], [0.039397, 2.763897, 41.079514], [2.807397, 5.532431, 21.589167], [2.807397, 5.532431, 29.385306], [2.807397, 5.532431, 37.181445], [2.807397, -0.003569, 44.977584], [0.043317, 2.764431, 29.385306], [0.043317, 2.764431, 37.181445], [0.043317, 2.764431, 44.977584]]}, "structure_after_relaxing_A": {"symbols": ["O", "O", "O", "O", "O", "O", "O", "O", "O", "O", "O", "O", "O", "O", "O", "O", "O", "O", "O", "O", "O", "O", "O", "O", "O", "O", "O", "O", "O", "O", "O", "O", "O", "Al", "Al", "Al", "Sc", "Sc", "Sc", "Sc", "Sc", "Al", "Al", "Al", "La", "La", "La", "Bi", "Bi", "Bi", "La", "La", "Bi", "Bi", "Bi", "O", "O", "O", "O", "O", "O", "O", "O", "O", "O", "O", "O", "O", "O", "O", "O", "O", "O", "O", "O", "O", "O", "O", "O", "O", "O", "O", "O", "O", "O", "O", "O", "O", "O", "O", "O", "O", "O", "O", "Ti", "Ti", "Ti", "Ti", "Ti", "Ti", "Ti", "Ti", "Ti", "Ti", "Ti", "Ti", "Ti", "Sr", "Sr", "Sr", "Sr", "Sr", "Sr", "Sr", "Sr", "Sr", "Sr", "Sr", "Sr", "Sr"], "cell": [[5.536, 0.0, 0.0], [0.0, 5.536, 0.0], [0.041357, -0.003836, 46.926618]], "positions": [[1.420349, 1.348408, 46.774781], [1.101248, 1.560033, 7.506598], [1.080545, 1.590821, 15.393486], [3.995263, 1.09213, 8.11492], [3.973325, 1.070428, 15.938101], [1.466008, 4.179976, 46.76648], [1.570814, 4.44108, 7.586292], [1.579571, 4.451761, 15.453068], [4.46483, 3.973177, 8.194615], [4.465501, 3.987476, 16.03566], [0.326252, -0.017802, 1.85801], [0.41251, 0.153912, 9.725121], [0.388323, 0.190345, 17.560059], [2.673951, 2.799727, 1.949182], [2.31606, 2.805699, 9.896034], [2.390621, 2.78153, 17.735353], [1.358065, 1.59019, 4.247835], [1.275178, 1.640853, 12.146983], [1.180509, 1.703282, 19.856113], [3.931735, 1.287307, 3.611627], [3.883239, 1.213375, 11.501604], [3.848023, 1.182548, 19.412066], [1.656529, 4.292142, 4.159385], [1.697877, 4.31844, 12.050214], [1.670774, 4.30572, 19.79752], [4.244536, 3.965736, 3.622909], [4.305939, 3.890962, 11.404835], [4.358062, 3.812744, 19.442703], [5.163156, 5.357598, 5.967299], [5.168607, 5.377904, 13.826698], [3.254518, 2.743599, 5.809661], [3.265057, 2.726117, 13.655784], [3.127908, 2.748513, 21.561584], [0.002594, -0.013432, 0.004151], [0.015039, 5.534605, 7.850606], [0.005006, 5.527949, 15.687917], [2.783039, 2.766605, 7.850606], [2.833436, 2.777088, 15.695387], [0.024122, 5.592836, 3.877242], [0.022558, 5.533908, 11.775909], [0.043834, 5.559657, 19.617191], [2.760274, 2.791247, 3.935773], [2.790558, 2.765908, 11.775909], [2.744999, 2.740231, 19.647883], [2.713608, 5.479397, 1.900963], [2.827452, 5.364288, 9.823686], [2.846791, 5.362448, 17.697874], [5.063678, 2.758091, 1.890135], [5.534766, 2.556732, 9.794649], [5.664659, 2.502501, 17.633767], [2.732279, 0.164546, 5.856525], [2.753664, 0.167528, 13.728132], [0.015339, 3.033027, 5.889797], [0.04635, 2.975083, 13.75717], [-0.125103, 3.041018, 21.385247], [1.43, 1.311681, 23.416012], [1.424432, 1.381123, 31.245235], [1.422553, 1.38132, 39.046231], [4.187484, 1.336378, 23.696967], [4.192432, 1.379205, 31.423445], [4.184152, 1.375572, 39.236736], [4.152797, 1.320176, 0.233868], [1.407683, 4.082424, 23.411381], [1.426282, 4.149123, 31.245235], [1.427811, 4.144153, 39.046779], [4.150731, 4.111971, 23.737997], [4.194282, 4.147205, 31.423445], [4.189453, 4.138851, 39.237273], [4.22476, 4.127411, 0.246805], [0.21114, 5.488195, 25.499138], [0.167332, 5.532471, 33.283375], [0.179134, 5.526669, 41.095222], [2.621016, 2.712488, 25.495537], [2.683382, 2.764471, 33.283375], [2.661657, 2.756848, 41.104556], [1.443033, 1.320152, 27.560098], [1.424432, 1.381123, 35.321515], [1.431046, 1.370462, 43.172751], [4.216666, 1.367571, 27.33416], [4.192432, 1.379205, 35.143304], [4.197342, 1.377196, 42.945258], [1.398936, 4.091329, 27.553783], [1.426282, 4.149123, 35.321515], [1.420258, 4.130526, 43.170504], [4.16227, 4.136673, 27.332358], [4.194282, 4.147205, 35.143304], [4.185275, 4.146795, 42.94427], [5.303451, 5.317935, 21.650414], [5.434505, 5.512666, 29.389899], [5.451382, 5.531857, 37.181445], [5.387438, 5.517275, 45.02954], [2.945271, 2.74691, 29.389715], [2.935332, 2.763857, 37.181445], [3.001421, 2.752942, 45.00956], [0.015231, 5.631187, 23.582413], [0.041357, 5.532164, 31.33434], [0.035606, 5.531903, 39.163628], [2.786348, 2.848038, 23.540659], [2.809357, 2.764164, 31.33434], [2.799275, 2.763674, 39.119773], [2.59312, 2.740021, -0.047856], [0.033348, 5.594086, 27.449656], [0.041357, 5.532164, 35.23241], [-0.0123, 5.524143, 43.111964], [2.788323, 2.82479, 27.434126], [2.809357, 2.764164, 35.23241], [2.761185, 2.755711, 43.020468], [2.798143, 5.580448, 25.510485], [2.811317, 5.531897, 33.283375], [2.794348, 5.527633, 41.087741], [0.021423, 2.819043, 25.485213], [0.039397, 2.763897, 33.283375], [0.016767, 2.760023, 41.091118], [2.759052, 5.634477, 21.61828], [2.805091, 5.547428, 29.396824], [2.807397, 5.532431, 37.181445], [2.788851, -0.013734, 44.959596], [0.032801, 2.780378, 29.394164], [0.043317, 2.764431, 37.181445], [-0.019175, 2.757444, 44.992103]]}}, "run_times": ["r²SCAN relaxation of a strained layer in the DFT code, 4 runs (20 atoms): 46 to 122 s each on 16 vCPUs (Intel Xeon).", "r²SCAN bands and permittivity of a strained layer in the DFT code, 2 runs (20 atoms): 89 to 264 s each on 16 vCPUs (Intel Xeon).", "r²SCAN, HSE06, dielectric-dependent hybrid and spin–orbit levels of a strained layer in the DFT code, 2 runs (20 atoms): 219 to 247 s each on 16 vCPUs (Intel Xeon).", "r²SCAN relaxation of the superlattice (120 atoms): 669 s on 16 vCPUs (Intel Xeon)."]}